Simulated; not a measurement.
{"defect": "a dangling bond on Ga, backed by three N", "passivant": "O", "place": "0.8 Å into the GaN from interface 1, the Ga face, (0001), of GaN under Al₂SiO₅", "stack": "Al₂SiO₅ on GaN(0001)", "series": ["one dangling bond's passivants (at H165, a dangling bond on Ga, backed by three N) in a stack of Al₂SiO₅ on GaN(0001), by the passivant"], "model": "The clean cell has 275 atoms and is 11.5 × 11.5 Å in the plane. It repeats 13 Å of GaN and 11 Å of amorphous Al₂SiO₅, with no vacuum. The cell is a periodic stack of 13 Å of GaN(0001), at its own r²SCAN lattice in the plane, and 11 Å of amorphous Al₂SiO₅, of about 2.8 g/cm³. The channel's two faces have 14 Ga–O, 7 N–Al, 5 N–Si, 3 N–H and 1 Ga–H bonds. The film has just enough oxygen to close every shell. The learned potentials NEP89 and PET-MAD melted the film and cooled it over about 110 ps, with restraints that kept the faces' chosen bonds, the layers and a small dipole, and kept it from crystallising. It was chosen from several such quenches for a clean gap and a weak field in the channel, in r²SCAN. r²SCAN made and undid 12 defects in it, to let it settle, and relaxed its atoms and its period. A real interface has many local structures, and this is only one model.", "method": "Plane-wave PAW DFT in our DFT code, with waves that fade out about a cutoff of 510 eV and end at 561, the one k-point (¼, ¼, ¼) and 0.01 eV of Gaussian smearing. The meta-GGA r²SCAN and the screened hybrid HSE06 each relaxed all the atoms, at a fixed lattice. The learned potential PET-MAD, which knows no charge, relaxed 12 starts of the bare defect and 42 with the passivant, and proposed their forms. Rough neutral single points, and then the relaxed states' orbitals, suggested which charges could be stable with the Fermi level between about -0.8 and 4.8 eV on HSE06's scale below. No charge past ±4 was tried, nor past ±2 in a cell that differs from the clean one only by an O atom or an added H. r²SCAN relaxed the likeliest forms, and any that were built by rule, with the charge +1, 0 or −1 when bare and +2, +1, 0 or −1 with the passivant. In each charge that the passivated one held, it also relaxed any new form among the lowest two that another learned potential found from those forms and 32 or more distortions. For the passivated defect that search had two rounds, whose starts and forms are counted together, repeats included. The second had more and other distortions, and handed up to twice as many forms to r²SCAN. HSE06 relaxed the lowest of them, and further starts. Each charge's lowest state was then solved again with a free spin and a search for lower electronic states. A charge counts only if it stays at the defect, and its periodic images are removed by this study's own solution of Komsa and Pasquarello's model for layered dielectrics. The single points are only of the charges that HSE06 holds. So small a cell can't show a shallow level. A layer's band edges are calculated apart, in the same functional on a k-mesh, and lined up by the potential at its inner atoms. They are the bulk material's, and lack a thin layer's confinement, though a monolayer's are those of the lone sheet. A crystal's have r²SCAN's shift from spin–orbit coupling, which nothing else has, and a glass's lie in the tails of its bands. No energy has vibrations or temperature.", "known_errors": "Against 10 measured activation energies of H₂'s reaction with dangling bonds and of the H's loss, with zero-point terms, HSE06 was 0.35 eV off on average (16% of their size). That missed our marks, but beat predicting no change between like cases. The others' mean misses were: HISS 0.36 eV (17%), r²SCAN 0.39 eV (18%). At the Si and Ge of a channel, its barriers counted from H₂ in the gas were on average 0.33 eV too low (21%), and its energies to free an H atom 0.48 eV too high (18%). Some of the measured barriers count from H₂ dissolved in the oxide, which could move that first error by 0.1 eV (6%) either way. Those are all in Si, SiGe, SiC or SiO₂, and no other material's, passivant's or step's energy was checked. r²SCAN's anharmonic X–H stretches were on average 2.6% from 12 measured ones, some of them on free surfaces. That failed our check, as it did no better between like cases than predicting no change. Against 10 measured levels of dangling bonds at Si and SiC under SiO₂, HSE06 was 0.58 eV off on average (28% of the gap). That failed our check, as it did no better between like cases than predicting no change. On Si its +1/0 levels were on average 0.31 eV too low (28%), and its 0/−1 levels 0.13 eV too high (12%). On SiC those of a C adatom over a second-layer C, which may not be the measured centre, were 2.01 eV too high (62%). On the hollow site, which was tried afterwards, its +1/0 level was 0.43 eV too low (13%), and its 0/−1 level 0.92 eV too high (28%). Against 46 measured levels of main-group defects in bulk crystals, placed in the middle of such stacks' channels, HSE06 gave a value for 43, and was 0.13 eV off on average (7% of the gap). That missed our marks, but beat predicting no change between like cases. Against 24 measured levels of transition metals placed likewise, HSE06 was 0.18 eV off on average (13% of the gap). That passed our check. Against 9 measured levels in insulators, which are less surely assigned, HSE06 gave a value for 7, and was 0.54 eV off on average (8% of the insulator's calculated gap), mostly too low. That missed our marks, but beat predicting no change between like cases. Against 36 measured valence offsets at insulators, HSE06 was 0.73 eV off on average (36% of their size), mostly too low. That missed our marks, but beat predicting no change between like cases. HSE06's isotropic hyperfine couplings were a median of 22% from 9 measured ones. That missed our marks, but beat predicting no change between like cases. A 4×4 k-mesh moved r²SCAN's formation energies of seven defects by up to 0.03 eV (about 1%) in a stack on Si that is 12 Å wide, and a Si vacancy's by 0.18 eV (about 5%) in one of 11 Å. The search for forms had one round unless the method says two, and it can miss a lower one, above all in a glass. After one round, a harder search put some charge over 0.1 eV lower in r²SCAN in 18 of 70 random defects, by 0.55 eV on average (19% of those formation energies) and up to 1.3. After two, a third round did so in 8 of 50 others, by 0.47 eV on average (23% of those formation energies) and up to 1.0. A state with fewer than two unpaired electrons had our DFT code's light search for lower electronic states, and its standard one lowered none of 180 such states. In 139 defects, VASP's r²SCAN levels on the same structures differed by 0.02 eV on average (0.8% of the first layer's HSE06 gap). In 73 cases drawn at random, a wider search from another seed found a passivated form over 0.1 eV lower in r²SCAN for 21, by up to 3.44 eV (74% of its binding energy). In 69 cases, VASP's r²SCAN binding energy on the same structures differed by 0.03 eV on average (0.5%).", "notes": ["The stack was built round an H atom at this site, so a larger passivant may have less room than one that was there as the insulator grew.", "In each charge the search preferred forms in which the passivant stays as a cap on that atom. One with other bonds can be lower.", "In HSE06 the passivant isn't only a cap, as it also bonds to other atoms: in charge +1, O247; in charge 0 and −1, Al172. Such a charge's energies aren't those of one bond.", "Bare: At a level outside the gap of GaN, one of the two charges would in time give its carrier to those bands. It stays at the defect here, since this thin cell's gap is wider or its own atoms hold it.", "With the passivant: In HSE06 these atoms have left their sites in the clean stack, by up to 2.0 Å: in charge 0 and −1, Al174. The energies and levels of such a charge include that rearrangement.", "With the passivant: In charge 0 and −1 the atoms ended in different forms in HSE06 and r²SCAN, so part of their difference is one of structure."], "conventions": "Edges, levels and orbitals count from each functional's own valence edge of GaN, where that layer comes nearest to the bare defect. A built-in field makes that edge vary with depth, which moves any energy that changes the charge. A binding energy is what it takes to remove the passivant, and a reaction energy is negative where passivation gives energy off. An energy at an edge or at mid-gap has the Fermi level there in GaN, and each defect in its lowest held charge. Atoms keep their numbers in the clean stack, added ones follow those, and z runs across the layers. Each near atom is at its periodic image nearest the defect, so a bond may cross the cell's edge. An IAO charge is an atom's charge in our DFT code's intrinsic atomic orbitals.", "band_edges_eV": {"HSE06": {"GaN": {"valence": 0.0, "conduction": 3.21}, "amorphous Al₂SiO₅": {"valence": -0.78, "conduction": 4.93}}, "HISS": {"GaN": {"valence": 0.0, "conduction": 4.06}, "amorphous Al₂SiO₅": {"valence": -1.03, "conduction": 5.73}}, "TASK": {"GaN": {"valence": 0.0, "conduction": 3.11}, "amorphous Al₂SiO₅": {"valence": -0.62, "conduction": 5.9}}, "r²SCAN": {"GaN": {"valence": 0.0, "conduction": 2.36}, "amorphous Al₂SiO₅": {"valence": -0.51, "conduction": 4.11}}, "G₀W₀ from HSE06, in the bulk crystal, on HSE06's scale, with no like correction to the defect's levels": {"known_error": "G₀W₀'s edges aren't shown to be better than the hybrids'. It has no vertex terms or vibrations, its gap of Si is 1.41 eV, or 26% over the 1.12 measured at room temperature, and a start from r²SCAN made seven crystals' gaps 6 to 15% narrower.", "GaN": {"valence": -0.8, "conduction": 3.11}}}, "binding_energy_eV": {"against a free O atom": {"with both in charge +1": {"HSE06": 2.01, "HISS": 1.86}, "with both in charge 0": {"HSE06": 4.79, "HISS": 4.75, "r²SCAN": 4.39}, "with both in charge −1": {"HSE06": 7.65, "HISS": 7.76}, "at the valence edge": {"HSE06": 2.01, "HISS": 1.86}, "at mid-gap": {"HSE06": 4.42, "HISS": 4.28}, "at the conduction edge": {"HSE06": 7.33, "HISS": 7.69}}}, "reaction_energy_at_mid-gap_eV": {"exchanging atoms with O₂ molecules": {"HSE06": -1.7, "HISS": -1.75}, "from H₂O, giving off H₂": {"HSE06": 0.92, "HISS": 1.01}}, "effect on the gap of GaN": {"bare, it has a deep level in the gap; with the passivant, it has a deep level in the gap": ["HSE06", "HISS", "r²SCAN"], "bare, it has a deep level in the gap; with the passivant, it has the charge −1 across the gap, as a fixed charge or an ionised acceptor": ["TASK"]}, "lowest_held_charges_as_the_Fermi_level_rises_through_that_gap": {"bare": {"HSE06": ["+1", "0"], "HISS": ["+1", "0"], "TASK": ["+1", "0"], "r²SCAN": ["+1", "0"]}, "passivated": {"HSE06": ["+1", "0", "−1"], "HISS": ["+1", "0", "−1"], "TASK": ["−1"]}}, "charge_transition_levels_eV": {"bare": {"+1/0": {"HSE06": 2.92, "HISS": 3.4, "TASK": 2.41, "r²SCAN": 2.23}, "0/−1": {"HSE06": 3.53, "HISS": 4.13, "TASK": 3.28, "r²SCAN": 2.9}}, "passivated": {"+1/0": {"HSE06": 0.14, "HISS": 0.52, "TASK": -0.81, "r²SCAN": 0.14}, "0/−1": {"HSE06": 0.66, "HISS": 1.11, "TASK": -0.07}}}, "agreement_of_the_functionals": {"spread_of_the_binding_energy_at_mid-gap": "0.51 eV, or 12% of HSE06's binding energy", "all_give_the_reaction_with_the_elements_one_sign": true}, "bare_at_mid-gap_in_HSE06": [{"charge": "+1", "net_spin_moment_mu_B": 0, "atoms": [{"atom": "Ga150", "bonds_angstrom": {"N132": 1.87, "N135": 1.879, "N134": 1.885}, "bond_angles_degrees": [117.0, 117.3, 118.8], "iao_charge": 0.95, "iao_charge_in_the_clean_stack": 0.69}], "largest_move_of_a_host_atom_angstrom": {"within 5 Å": 0.34, "beyond": 0.14}, "included_correction_for_periodic_images_eV": 0.12}], "passivated_in_HSE06": [{"charge": "+1", "net_spin_moment_mu_B": 0, "atoms": [{"atom": "O276", "bonds_angstrom": {"O247": 1.451, "Ga150": 1.963}, "bond_angles_degrees": [142.2], "iao_charge": -0.43}, {"atom": "Ga150", "bonds_angstrom": {"N132": 1.922, "N134": 1.952, "N135": 1.959, "O276": 1.963}, "bond_angles_degrees": [76.7, 105.7, 107.6, 108.0, 116.1, 139.3], "iao_charge": 0.94, "iao_charge_in_the_clean_stack": 0.69}, {"atom": "Al174", "bonds_angstrom": {"O270": 1.661, "O266": 1.792, "O171": 1.904, "O250": 1.952}, "bond_angles_degrees": [83.1, 88.8, 110.3, 110.8, 120.7, 127.8], "iao_charge": 1.36, "iao_charge_in_the_clean_stack": 1.35}, {"atom": "O211", "bonds_angstrom": {"Si215": 1.631, "Al261": 1.785}, "bond_angles_degrees": [119.9], "iao_charge": -0.89, "iao_charge_in_the_clean_stack": -0.88}, {"atom": "O219", "bonds_angstrom": {"Al261": 1.697, "Al178": 1.787}, "bond_angles_degrees": [131.0], "iao_charge": -0.93, "iao_charge_in_the_clean_stack": -0.91}, {"atom": "Al222", "bonds_angstrom": {"O263": 1.757, "O248": 1.814, "O216": 1.828, "O267": 1.831}, "bond_angles_degrees": [91.9, 99.5, 99.9, 108.0, 113.7, 140.8], "iao_charge": 1.38, "iao_charge_in_the_clean_stack": 1.36}, {"atom": "O247", "bonds_angstrom": {"O276": 1.451, "Al170": 1.77, "Al212": 2.036}, "bond_angles_degrees": [100.5, 102.4, 157.1], "iao_charge": -0.45, "iao_charge_in_the_clean_stack": -0.92}, {"atom": "Al265", "bonds_angstrom": {"O244": 1.708, "O201": 1.735, "O161": 1.776, "O157": 1.872}, "bond_angles_degrees": [95.3, 103.2, 108.0, 112.4, 117.5, 118.3], "iao_charge": 1.37, "iao_charge_in_the_clean_stack": 1.38}], "new_bonds_angstrom": {"Ga150–O276": 1.96, "O157–Al265": 1.87, "O247–O276": 1.45}, "broken_bonds_angstrom": {"Al174–O211": 2.43, "O219–Al222": 2.66, "O247–Al265": 3.27}, "largest_move_of_a_host_atom_angstrom": {"beyond": 0.27}, "localised_orbitals": [{"eV": -0.8, "spin": "both", "filling": 1.0, "share_on_the_near_atoms": 0.48, "largest_shares": {"O276": 0.19, "O247": 0.19, "O264": 0.04, "N132": 0.03}}], "included_correction_for_periodic_images_eV": 0.13}, {"charge": "0", "net_spin_moment_mu_B": 1, "atoms": [{"atom": "O276", "bonds_angstrom": {"Al172": 1.836, "Ga150": 1.903}, "bond_angles_degrees": [138.5], "iao_charge": -0.53}, {"atom": "Ga150", "bonds_angstrom": {"O276": 1.903, "N132": 1.925, "N134": 1.929, "N135": 1.94}, "bond_angles_degrees": [86.4, 110.0, 111.5, 111.9, 113.1, 121.9], "iao_charge": 0.95, "iao_charge_in_the_clean_stack": 0.69}, {"atom": "O154", "bonds_angstrom": {"Si238": 1.57, "Ga139": 1.803}, "bond_angles_degrees": [159.2], "iao_charge": -0.86, "iao_charge_in_the_clean_stack": -0.85}, {"atom": "Al235", "bonds_angstrom": {"O157": 1.708, "O153": 1.79, "O203": 1.803, "O185": 1.839}, "bond_angles_degrees": [97.6, 104.8, 106.0, 108.5, 115.5, 121.9], "iao_charge": 1.34, "iao_charge_in_the_clean_stack": 1.32}, {"atom": "Al172", "bonds_angstrom": {"O270": 1.704, "O159": 1.809, "O151": 1.836, "O276": 1.836}, "bond_angles_degrees": [88.5, 102.7, 106.9, 109.2, 116.0, 129.5], "iao_charge": 1.33, "iao_charge_in_the_clean_stack": 1.38}, {"atom": "O175", "bonds_angstrom": {"Si272": 1.635, "Al170": 1.781}, "bond_angles_degrees": [124.4], "iao_charge": -0.81, "iao_charge_in_the_clean_stack": -0.89}, {"atom": "Al174", "bonds_angstrom": {"O270": 1.712, "O266": 1.881, "O196": 1.965, "O171": 2.038, "O214": 2.069}, "iao_charge": 1.35, "iao_charge_in_the_clean_stack": 1.35}, {"atom": "O211", "bonds_angstrom": {"Si215": 1.579, "Al261": 1.73}, "bond_angles_degrees": [136.6], "iao_charge": -0.92, "iao_charge_in_the_clean_stack": -0.88}], "new_bonds_angstrom": {"Ga150–O276": 1.9, "Al172–O276": 1.84, "Al174–O196": 1.97, "Al174–O214": 2.07, "O198–Al246": 2.27, "Al206–O249": 2.09, "O217–Al271": 2.17, "Al231–O256": 2.08}, "broken_bonds_angstrom": {"O154–Al235": 2.7, "Al172–O175": 2.43, "Al174–O211": 4.44, "Al174–O250": 3.93, "Al246–O260": 2.48, "O254–Al271": 3.4}, "largest_move_of_a_host_atom_angstrom": {"within 5 Å": 1.94, "beyond": 0.75}, "hirshfeld_spins": {"O276": 0.67, "O175": 0.21}, "hyperfine_couplings_MHz": [{"atom": "O276", "isotope": "O-17", "isotropic": -84.5, "principal_values": [-316.5, 30.6, 32.4]}, {"atom": "O175", "isotope": "O-17", "isotropic": -150.0, "principal_values": [-225.6, -112.6, -111.8]}, {"atom": "Ga150", "isotope": "Ga-69", "isotropic": -75.1, "principal_values": [-78.8, -75.8, -70.7]}, {"atom": "O151", "isotope": "O-17", "isotropic": -4.9, "principal_values": [-10.6, -2.1, -1.9]}], "localised_orbitals": [{"eV": 1.99, "spin": "down", "filling": 0.0, "share_on_the_near_atoms": 0.93, "largest_shares": {"O175": 0.2}}], "included_correction_for_periodic_images_eV": -0.01}, {"charge": "−1", "net_spin_moment_mu_B": 0, "atoms": [{"atom": "O276", "bonds_angstrom": {"Al172": 1.845, "Ga150": 1.846}, "bond_angles_degrees": [123.1], "iao_charge": -0.85}, {"atom": "Ga150", "bonds_angstrom": {"O276": 1.846, "N134": 1.955, "N135": 1.959, "N132": 1.987}, "bond_angles_degrees": [86.8, 103.1, 106.3, 106.9, 112.4, 139.3], "iao_charge": 0.94, "iao_charge_in_the_clean_stack": 0.69}, {"atom": "Al174", "bonds_angstrom": {"O270": 1.707, "O266": 1.896, "O196": 1.966, "O171": 2.051, "O214": 2.081}, "iao_charge": 1.34, "iao_charge_in_the_clean_stack": 1.35}, {"atom": "O211", "bonds_angstrom": {"Si215": 1.582, "Al261": 1.727}, "bond_angles_degrees": [136.5], "iao_charge": -0.92, "iao_charge_in_the_clean_stack": -0.88}, {"atom": "O250", "bonds_angstrom": {"Al232": 1.789, "Al261": 1.817, "Al253": 1.821}, "bond_angles_degrees": [100.3, 122.4, 137.0], "iao_charge": -0.91, "iao_charge_in_the_clean_stack": -0.87}, {"atom": "Al246", "bonds_angstrom": {"O226": 1.748, "O218": 1.794, "O193": 1.84, "O203": 1.843}, "bond_angles_degrees": [94.6, 94.8, 97.5, 99.3, 113.0, 147.0], "iao_charge": 1.34, "iao_charge_in_the_clean_stack": 1.35}, {"atom": "O260", "bonds_angstrom": {"Si215": 1.607, "Al243": 1.772}, "bond_angles_degrees": [134.7], "iao_charge": -0.9, "iao_charge_in_the_clean_stack": -0.86}, {"atom": "O254", "bonds_angstrom": {"Si179": 1.578, "Al223": 1.696}, "bond_angles_degrees": [150.5], "iao_charge": -0.94, "iao_charge_in_the_clean_stack": -0.88}], "new_bonds_angstrom": {"Ga150–O276": 1.85, "Al172–O276": 1.84, "Al174–O196": 1.97, "Al174–O214": 2.08, "Al206–O249": 2.16, "O217–Al271": 2.12, "Al231–O256": 2.07}, "broken_bonds_angstrom": {"Al174–O211": 4.41, "Al174–O250": 3.92, "Al246–O260": 2.48, "O254–Al271": 3.46}, "largest_move_of_a_host_atom_angstrom": {"within 5 Å": 1.9, "beyond": 0.8}, "included_correction_for_periodic_images_eV": 0.02, "near_atoms_angstrom": {"Ga150": [-0.1, -0.33, -0.76], "O276": [0.77, 0.31, 0.74], "N135": [0.2, 1.44, -1.55], "Al172": [0.11, 1.68, 1.78], "N134": [1.13, -1.68, -1.45], "N132": [-1.92, -0.9, -1.31], "O175": [-1.16, 0.08, 2.25], "Ga136": [1.89, 1.84, -0.67], "Ga144": [-1.09, 2.68, -0.9], "O159": [-1.17, 2.8, 0.98], "O151": [1.61, 2.57, 1.05], "Ga139": [2.9, -1.18, -0.83], "Al170": [-0.34, -1.12, 3.29], "O154": [3.16, -1.37, 0.98], "O198": [1.41, -1.13, 3.11], "Ga120": [0.23, 1.38, -3.45], "Ga119": [1.13, -1.69, -3.4], "Ga117": [-1.95, -0.92, -3.33], "N105": [-0.21, -0.43, -4.03], "O270": [0.04, 2.14, 3.46], "O196": [-0.69, -0.17, 4.75], "O214": [-2.91, 1.38, 3.7], "Al174": [-1.1, 1.75, 4.67], "O203": [3.76, -1.76, 3.28], "O193": [2.2, -3.96, 3.52], "Al246": [2.63, -2.49, 4.53], "O260": [0.36, -3.32, 5.11], "O226": [2.09, -1.32, 5.72], "Al232": [2.98, 2.79, 4.85], "Si215": [0.85, -4.62, 4.29], "Si179": [-0.85, -0.14, 6.39], "O171": [-0.22, 1.43, 6.5], "O266": [-1.94, 3.13, 5.65], "O254": [-2.41, 0.1, 6.48], "Al243": [-0.69, -3.05, 6.5], "O250": [2.07, 3.39, 6.27], "O218": [3.88, -3.22, 5.59], "Al253": [1.12, 7.36], "O211": [1.29, -5.81, 5.24], "Al261": [5.19, 6.06], "Al223": [-3.79, 0.49, 7.39]}}], "higher_forms_with_the_passivant": {"charge +1": {"HSE06": [{"eV_higher": 0.07, "net_spin_moment_mu_B": 0, "new_bonds_angstrom": {"N134–O276": 1.48, "Ga150–O276": 1.79}, "broken_bonds_angstrom": {"N134–Ga150": 2.64}}], "r²SCAN": [{"eV_higher": 0.06, "net_spin_moment_mu_B": 0, "new_bonds_angstrom": {"N134–O276": 1.52, "Ga150–O276": 1.79}, "broken_bonds_angstrom": {"N134–Ga150": 2.65}}, {"eV_higher": 0.31, "net_spin_moment_mu_B": 0, "new_bonds_angstrom": {"N134–O276": 1.51, "Ga150–O276": 1.81, "O157–Al265": 1.89}, "broken_bonds_angstrom": {"N134–Ga150": 2.76, "O247–Al265": 3.09}}, {"eV_higher": 0.48, "net_spin_moment_mu_B": 0, "new_bonds_angstrom": {"Ga150–O276": 2.15, "Al170–O276": 1.92, "O175–O276": 1.47, "O198–Al246": 2.0}, "broken_bonds_angstrom": {"O154–Al235": 2.96, "Al170–O175": 2.53}}, {"eV_higher": 0.52, "net_spin_moment_mu_B": 0, "new_bonds_angstrom": {"N132–O276": 1.53, "Ga150–O276": 1.78}, "broken_bonds_angstrom": {"N132–Ga150": 2.51}}, {"eV_higher": 0.83, "net_spin_moment_mu_B": 0, "new_bonds_angstrom": {"Ga150–O276": 1.82, "Al170–O276": 1.89, "O198–Al246": 2.04}, "broken_bonds_angstrom": {"O154–Al235": 2.58}}]}, "charge 0": {"HSE06": [{"eV_higher": 0.76, "net_spin_moment_mu_B": 1, "new_bonds_angstrom": {"Ga150–O276": 1.87, "Al170–O276": 1.97, "O198–Al246": 2.05}, "broken_bonds_angstrom": {"O154–Al235": 2.66}}, {"eV_higher": 0.95, "net_spin_moment_mu_B": 1, "new_bonds_angstrom": {"Ga150–O276": 1.9, "Al172–O276": 1.9, "O198–Al246": 2.15}, "broken_bonds_angstrom": {"O154–Al235": 2.67, "Al174–O211": 2.81}}], "r²SCAN": [{"eV_higher": 0.18, "net_spin_moment_mu_B": 1, "new_bonds_angstrom": {"Ga150–O276": 1.89, "Al172–O276": 1.9, "O198–Al246": 2.15}, "broken_bonds_angstrom": {"O154–Al235": 2.65, "Al174–O211": 2.77}}, {"eV_higher": 0.54, "net_spin_moment_mu_B": 1, "new_bonds_angstrom": {"Ga150–O276": 1.82, "O158–Si272": 1.69, "Al170–O276": 1.85, "O198–Al246": 1.91}, "broken_bonds_angstrom": {"Ga143–O158": 2.98, "O154–Al235": 2.8, "O175–Si272": 4.27}}, {"eV_higher": 0.63, "net_spin_moment_mu_B": 1, "new_bonds_angstrom": {"Ga150–O276": 1.81, "O157–Al265": 1.91, "Al170–O276": 1.86}, "broken_bonds_angstrom": {"O247–Al265": 2.99}}]}, "charge −1": {"HSE06": [{"eV_higher": 1.43, "net_spin_moment_mu_B": 0, "new_bonds_angstrom": {"Ga150–O276": 1.79, "Al170–O276": 1.83, "O198–Al246": 1.97}}], "r²SCAN": [{"eV_higher": 0.18, "net_spin_moment_mu_B": 0, "new_bonds_angstrom": {"Ga150–O276": 1.79, "Al170–O276": 1.84, "O198–Al246": 1.97}}, {"eV_higher": 0.34, "net_spin_moment_mu_B": 0, "new_bonds_angstrom": {"Ga136–O276": 2.07, "Ga139–O276": 2.12, "Ga150–O276": 1.89, "O198–Al246": 2.28}}]}}, "charges_tried_and_not_held_with_the_passivant": {"HSE06": {"+2": "the charge or a change of bonds went elsewhere in the stack"}, "r²SCAN": {"+2": "the charge or a change of bonds went elsewhere in the stack"}}, "run_times": ["r²SCAN relaxation in our DFT code, 5 runs (274 to 275 atoms): 86 to 180 s each on 16 vCPUs (AMD EPYC).", "search of the defect's forms with the learned potential PET-MAD, 3 runs (274 to 275 atoms): 142 to 328 s each on 16 vCPUs (AMD EPYC).", "r²SCAN single point with a search for lower states in our DFT code, 4 runs (274 to 275 atoms): 134 to 217 s each on 16 vCPUs (AMD EPYC).", "r²SCAN rough single points on the proposed forms in our DFT code, 5 runs (274 to 275 atoms): 28 to 513 s each on 16 vCPUs (AMD EPYC, AMD EPYC 9755, Intel Xeon, Intel Xeon 6975P-C).", "HSE06 relaxation in our DFT code (275 atoms): 426 s on 16 vCPUs (AMD EPYC).", "HSE06 single point with a search for lower states in our DFT code, 4 runs (274 to 275 atoms): 37 to 43 s each on one H200.", "HSE06 relaxation in our DFT code, 3 runs (274 atoms): 17 to 25 s each on one H200.", "HISS single point with a search for lower states in our DFT code, 2 runs (274 atoms): 55 to 69 s each on one H200.", "HISS single point with a search for lower states in our DFT code, 5 runs (274 to 275 atoms): 53 to 75 s each on one H100.", "TASK single point with a search for lower states in our DFT code, 4 runs (274 to 275 atoms): 131 to 207 s each on 16 vCPUs (AMD EPYC).", "r²SCAN relaxation in our DFT code, 24 runs (275 atoms): 12 to 29 s each on one H100.", "relaxations with a learned potential, and not DFT, 6 runs (275 atoms): 9 to 21 s each on one shared H100.", "r²SCAN single point with a search for lower states in our DFT code, 5 runs (275 atoms): 13 to 16 s each on one H100.", "HSE06 relaxation in our DFT code, 8 runs (275 atoms): 16 to 61 s each on one H100.", "HSE06 single point with a search for lower states in our DFT code, 3 runs (275 atoms): 38 to 47 s each on one H100.", "TASK single point with a search for lower states in our DFT code, 3 runs (275 atoms): 13 to 17 s each on one H100."]}